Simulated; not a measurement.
{"formula": "EuOs4B4", "space_group": "P4_2/n", "property": "Mössbauer parameters", "of": {"nucleus": "189Os"}, "method": {"name": "r²SCAN", "program": "dft", "known_error": "These runs use the DFT code's usual PAW data, as the ground state did."}, "notes": ["The parameters are for atoms at rest. Velocities are for the γ ray of 36.2 keV. The coupling is eQVzz, for the ground level's tabulated quadrupole moment Q of +860 mb (Stone, IAEA, INDC(NDS)-0833, 2021).", "The hyperfine field rests on the calculated magnetic order, leaves out its orbital and dipolar parts, which can be as large, and isn't given as a value. It has hardly been tested at this nucleus, and may be several times off.", "The isomer shift is against a source of ¹⁸⁹Ir, from the density at the nucleus by a straight line that is fitted to the measured shifts of 5 sites. So few sites, none of them in an alloy, make the known error itself unsure, and three of them are complex ions, which we calculated in salts of our own choice. We haven't compared this nucleus's calculated couplings with measured ones.", "Spin–orbit coupling is left out, which can move the gradients at and beside Eu and Os. In our tests it moved some heavy elements' by next to nothing, and Bi's in Bi₂Se₃ by over half.", "The gradients are those of the magnetic state, whose order, uneven filling of the orbitals or slight distortion can give a site a gradient or an asymmetry that the structure's symmetry forbids.", "The remaining notes are on the crystal's structure and ground state.", "r²SCAN puts Eu's filled 4f levels too high, which narrows the gap of a compound of divalent Eu or closes it, and its volume can be 5% too small. It also binds trivalent Eu too weakly, by about 0.6 eV for each Eu atom beyond its usual error, in our test against measurement.", "r²SCAN can choose the wrong magnetic order in a metal."], "structure": {"origin_choice": 2, "cell": {"a": 7.567, "c": 3.997}, "sites": [["Eu", "2a", 0.25, 0.25, 0.25], ["Os", "8g", 0.1054, 0.6416, 0.1367], ["B", "8g", 0.0321, 0.9138, 0.1385]], "relaxed_in": "r²SCAN", "starting_structure": "a calculated one from the Materials Project"}, "values": {"sites": {"Os": {"isomer_shift_mm_per_s": -0.18, "quadrupole_coupling_mm_per_s": 14.92, "Vzz_1e21_V_per_m2": 21.0, "asymmetry": 0.62, "Vzz_axis": "at right angles to c", "contact_hyperfine_field_T": null}}}, "ground_state": {"method": "r²SCAN", "program": "dft", "energy_above_hull_meV_per_atom": 0, "magnetic_order": "ferromagnetic"}, "notes_on_the_results": {"notes": ["At Os the calculation gives a contact hyperfine field of −7.7 T, counted as positive along the crystal's net spin moment.", "By Löwdin's projections in the DFT code, Os's d orbitals hold 6.84 electrons, and dxy + dx²−y² − (dxz + dyz)/2 − dz² is −0.16, with z along the axis of Vzz. These counts move charge from anions to cations, so they compare only between sites with like neighbours, and to about 0.03 electron. A positive imbalance makes Vzz more positive, but uneven p orbitals, which aren't counted, often outweigh it."]}, "run_times": {"this_property": ["r²SCAN single point with electric field gradients (18 atoms, 792 k-points, spin-polarised): 1.7 min on 16 vCPUs (Intel Xeon).", "r²SCAN single point with electric field gradients on a coarser k-mesh as a check (18 atoms, 400 k-points, spin-polarised): 2.1 min on 4 vCPUs (Intel Xeon).", "r²SCAN single point (18 atoms, 512 k-points, spin-polarised): 50 s on 16 vCPUs (AMD EPYC).", "Together these used 49 vCPU-minutes."]}}